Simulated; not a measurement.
{"formula": "BaBON", "space_group": "P2_1/c", "property": "refractive index and optical absorption", "method": {"name": "r²SCAN by independent particles, moved to HSE06's gap, without excitons, local fields, phonons or spin–orbit coupling", "program": "dft", "known_error": "In our tests on 54 crystals with direct gaps over 1.2 eV, it missed the refractive index measured below the gap by 3% on average, while Abbe numbers were about a quarter too high, and absorption near the edge was often only half the measured."}, "notes": ["The remaining notes are on the crystal's structure and ground state.", "The gap in r²SCAN is typically 20 to 30% too narrow, by our tests."], "structure": {"cell": {"a": 6.846, "b": 8.213, "c": 14.41, "beta": 117.88}, "sites": [["Ba", "4e", 0.1985, 0.1243, 0.3181], ["Ba", "4e", 0.2596, 0.1343, 0.6051], ["Ba", "4e", 0.2633, 0.6112, 0.6091], ["B", "4e", 0.1783, 0.0238, 0.8866], ["B", "4e", 0.1867, 0.7264, 0.893], ["B", "4e", 0.3392, 0.6279, 0.2927], ["O", "4e", 0.1733, 0.1597, 0.9441], ["O", "4e", 0.1896, 0.5948, 0.9565], ["O", "4e", 0.4747, 0.6291, 0.2422], ["N", "4e", 0.0756, 0.6252, 0.4001], ["N", "4e", 0.2766, 0.0305, 0.816], ["N", "4e", 0.288, 0.7156, 0.8238]], "relaxed_in": "r²SCAN", "starting_structure": "a guess, made by putting other elements into another crystal's structure, and relaxing or resizing it with learned potentials"}, "values": {"refractive_index_at_long_wavelengths": 1.92, "electronic_permittivity": 3.68, "refractive_index_at_589_nm": 1.96, "refractive_index_at_589_nm_by_polarisation": {"at 45° from a": 1.91, "along b": 1.98, "at 17° from c": 1.98}, "birefringence_at_long_wavelengths": 0.066, "birefringence_at_589_nm": 0.074, "abbe_number": 34, "onset_of_direct_absorption_at_1_per_μm_eV": 4.4, "onset_above_band_gap_eV": 0.33, "onset_of_direct_absorption_at_10_per_μm_eV": 5.31, "direct_absorption_at_589_nm_per_μm": 0, "efficiency_of_an_ideal_solar_cell_0.5_μm_thick_by_direct_absorption_percent": 0.0}, "ground_state": {"method": "r²SCAN", "program": "dft", "energy_above_hull_meV_per_atom": 0, "magnetic_order": "none"}, "notes_on_the_results": {"notes": ["Every transition is moved up by 0.88 eV, which makes the least direct gap 4.07 eV, as in HSE06. That is also its band gap.", "The transition across r²SCAN's least direct gap, at Γ, is forbidden or nearly so: its Kane energy 2|p|²/m is under 0.01 eV. The first transition at that point whose mean Kane energy is 1 eV or more lies 2.07 eV higher.", "Direct absorption that is under 1 per μm, but can still matter in a thick piece, begins at the least direct gap of 4.07 eV.", "Some polarisation reaches 1 per μm at 4.33 eV, and at 4.75 eV all of them do, a spread of 0.42 eV. The first polarisation lies at 38° from c and the last nearly perpendicular to the bc plane, 43° apart.", "Up to 11 eV, the mean ε₂, smoothed by 0.1 eV, has a peak of 4.2 at 8.7 eV.", "The onsets share the error of HSE06's gap. In our tests on crystals other than halides to which it gave 4 to 6 eV, HSE06 missed 14 measured band gaps by 0.4 eV on average, nearly always too narrow, and 28 edges of absorption by as much, either way."]}, "run_times": {"this_property": ["HSE06 single point with band energies (48 atoms, 8 k-points, bands at 4 k-points): 32 s on 32 vCPUs (AMD EPYC).", "r²SCAN single point with independent-particle optics (48 atoms, 24 k-points, 354 bands, k·p interpolation between the k-points): 69 s on 16 vCPUs (AMD EPYC).", "r²SCAN single point with independent-particle optics (48 atoms, 24 k-points, 1 k-point for the optics, 137 empty bands): 29 s on 16 vCPUs (AMD EPYC).", "Together these used 43 vCPU-minutes."]}}